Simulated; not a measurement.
{"formula": "SrY3Co", "space_group": "Pm-3m", "property": "magnetocrystalline anisotropy and orbital moments", "method": {"name": "r²SCAN with spin–orbit coupling, by second variation with a local stand-in for r²SCAN's exchange–correlation kernel in the spins' response", "program": "dft", "known_error": "We haven't tested its orbital moments against measurements."}, "notes": ["In the calculated order, spins are opposed in all of the Co–Co pairs at 5.42 Å and in none at 7.66 Å. The real crystal's pattern can be another.", "Orbital moments are means over a site's atoms, within atomic spheres, in second variation, and positive where parallel to the atom's spin.", "The finest k-mesh has 125 points, with 175 empty bands and a smearing of 0.1 eV.", "The remaining notes are on the crystal's structure and ground state.", "r²SCAN puts the magnetic metals Cr, Fe and Co too low in energy beside many of their compounds, so one that has been made can seem unstable, most of all where that element is among its competing phases.", "r²SCAN can give a metal moments that are too large, or that the real one lacks, and can choose the wrong order."], "values": {"anisotropy_constant_MJ_per_m3": null, "orbital_moments_μB": {"spins along a": {"Co": 0.036}}}, "structure": {"cell": {"a": 5.417}, "sites": [["Sr", "1a", 0, 0, 0], ["Y", "3c", 0, 0.5, 0.5], ["Co", "1b", 0.5, 0.5, 0.5]], "relaxed_in": "r²SCAN", "starting_structure": "a calculated one from the Alexandria database"}, "ground_state": {"method": "r²SCAN", "program": "dft", "energy_above_hull_meV_per_atom": 97, "magnetic_order": "antiferromagnetic"}, "notes_on_the_results": {"notes": ["Spin–orbit coupling is added to the collinear state by second variation. In r²SCAN the spin moments within atomic spheres are Co ±0.89 μB.", "The crystal and its order are cubic, so to second order in the coupling no direction is favoured. The fourth-order constant that is left isn't calculated. In a metal it is usually some hundredths of a MJ/m³, but can be much more where an atom has a large orbital moment."]}, "run_times": {"this_property": ["r²SCAN single point with force-theorem magnetic anisotropy, stopped by an error (10 atoms, 5×5×5 k-mesh, spin-polarised): 33 s on 16 vCPUs (Intel Xeon).", "r²SCAN single point with force-theorem magnetic anisotropy (10 atoms, 5×5×5 k-mesh, spin-polarised): 34 s on 16 vCPUs (Intel Xeon).", "Together these used 18 vCPU-minutes."]}}